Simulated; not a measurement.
{"formula": "Cu2NiTe4", "space_group": "Imma", "property": "relaxed structure and formation energy", "method": {"name": "r²SCAN", "program": "dft", "known_error": "On magnetic metals in our tests, it missed measured formation enthalpies by 0.08 eV per atom and volumes by 2% on average. Its competing phases and elements may have used any of our builds. Put on one zero, their energies agreed within 0.13 meV per atom in nine of ten, but about one magnetic run in fifty ended in another state."}, "notes": ["A learned potential took the relaxation's first steps, and DFT finished it. No distortion of lower symmetry was looked for, except any that an order of spins or orbitals brings, so the crystal may be unstable against one.", "The values with spin–orbit coupling rest on a further run, with no atom moved and the spins started along c. All the others leave it out.", "The hull is built from a list of measured and predicted phases of these elements, in the same method. Most of those were relaxed by a learned potential and then loosely by DFT, which in a few left the potential's cell as it was.", "In our tests the cohesive energies of 22 transition metals missed by 0.4 eV per atom on average, and a compound carries its elements' errors in proportion.", "The states at the Fermi level are averaged over about 0.1 eV.", "A label such as Cu1 counts that element's sites, in the structure's order.", "The formation energy is relative to fcc Cu, ferromagnetic fcc Ni and trigonal Te.", "Our list of phases has no other structure of this formula, so none was compared."], "caution": "Some of these results are doubtful; see the notes after them.", "values": {"formation_energy_eV_per_atom": -0.083, "energy_above_hull_meV_per_atom": 65, "cohesive_energy_eV_per_atom": 3.16, "band_gap_eV": 0.0, "states_at_fermi_level_per_eV_per_atom": 0.64, "unenhanced_sommerfeld_coefficient_mJ_per_K2_per_mol_of_atoms": 1.51, "density_g_per_cm3": 7.1, "volume_Å3_per_atom": 23.26, "magnetic_order": "ferromagnetic", "kind_of_order_is_decided_in_this_method": false, "net_moment_μB_per_formula_unit": 0.26, "formation_energy_with_spin_orbit_eV_per_atom": -0.085, "band_gap_with_spin_orbit_eV": 0.0, "dimensions_of_bonding": 3, "is_polar": false, "nearest_neighbours_Å": {"Cu–Te": 2.52, "Ni–Te": 2.59}, "neighbours": {"Cu1": "6 Te (4 at 2.65 and 2 at 2.71 Å) [CuTe₆ octahedron, angles 84 to 96°]", "Cu2": "4 Te (2 at 2.52 and 2 at 2.55 Å) [CuTe₄ tetrahedron]", "Ni": "6 Te (2 at 2.59 and 4 at 2.61 Å) [NiTe₆ octahedron, angles 84 to 96°]", "Te1": "3 Cu (1 at 2.52 and 2 at 2.65 Å) and 1 Ni at 2.59 Å", "Te2": "2 Cu at 2.55 and 2.71 Å and 2 Ni at 2.61 Å"}, "shortest_distances_of_other_pairs_Å": {"Cu–Cu": 3.81, "Ni–Ni": 3.86, "Cu–Ni": 3.87}, "lowest_mixture_of_other_formulas": [{"formula": "CuTe", "space_group": "C2/m", "share_of_atoms": 0.571, "formation_energy_eV_per_atom": -0.091, "structure_is_from": "our own calculations"}, {"formula": "NiTe2", "space_group": "P-3m1", "share_of_atoms": 0.429, "formation_energy_eV_per_atom": -0.225, "structure_is_from": "the Materials Project"}], "energy_above_that_mixture_meV_per_atom": 65}, "structure": {"cell": {"a": 7.623, "b": 7.729, "c": 11.055}, "sites": [["Cu", "4c", 0.25, 0.25, 0.25], ["Cu", "4e", 0, 0.25, 0.6305], ["Ni", "4a", 0, 0, 0], ["Te", "8h", 0, 0.013, 0.234], ["Te", "8i", 0.2294, 0.25, 0.0053]], "relaxed_in": "r²SCAN", "before_relaxation": {"source": "a calculated one from the Alexandria database", "space_group": "Imma", "cell": {"a": 7.695, "b": 7.8, "c": 11.028}, "sites": [["Cu", "4c", 0.25, 0.25, 0.25], ["Cu", "4e", 0, 0.25, 0.6295], ["Ni", "4a", 0, 0, 0], ["Te", "8h", 0, 0.0142, 0.2351], ["Te", "8i", 0.2264, 0.25, 0.0049]]}}, "notes_on_the_results": {"notes": ["Through its 6 Te, Cu1 shares edges with 2 Cu and 4 Ni, and corners with 6 Cu (Cu–Te–Cu 121 to 123°). Through its 4 Te, Cu2 shares corners with 6 Cu (Cu–Te–Cu 121 to 123°) and 6 Ni. Through its 6 Te, Ni shares edges with 4 Cu and 2 Ni, and corners with 6 Cu.", "The CuTe in the mixture lies 12 meV per atom below a measured form, which is in space group Pmmn (COD 1526237).", "The magnetic order is undecided, since the lowest states are too close to rank with confidence. DFT often gives a metal weak moments that the real one lacks, so this one's may not be real.", "Its states at the Fermi level have no value with spin–orbit coupling, since the ground state and the further runs with it and without it don't all have the same net moment, which may or may not be the coupling's doing."]}, "run_times": {"relaxation_and_ground_state": ["The learned potential PET-OMat, first guess at the structure, which DFT may not use (14 atoms): 12 s on 4 vCPUs (AMD EPYC).", "r²SCAN single point, 3 runs (14 atoms): from 17 s (3×3×3 k-mesh, spin-polarised) to 28 s (5×5×5 k-mesh, light settings) on 4 vCPUs (Intel Xeon), summing to 67 s.", "r²SCAN single point, 16 runs: from 16 s (14 atoms, 128 k-points, spin-polarised, light settings) to 2.4 min (28 atoms, 64 k-points, spin-polarised, light settings) on 16 vCPUs (Intel Xeon), summing to 14 min.", "r²SCAN relaxation, 5 runs (14 atoms): from 10 s (5×5×5 k-mesh, 5 steps) to 27 s (300 k-points, 4 steps) on 16 vCPUs (Intel Xeon), summing to 1.7 min.", "r²SCAN single point with band energies (14 atoms, 300 k-points, bands at 153 k-points, spin-polarised): 94 s on 16 vCPUs (Intel Xeon).", "r²SCAN single point with density of states, 2 runs (14 atoms, 4×4×4 k-mesh, 8×8×8 k-mesh for the density of states, spin-polarised): 42 s each on 16 vCPUs (Intel Xeon).", "r²SCAN+SOC single point with density of states (14 atoms, 4×4×4 k-mesh, 8×8×8 k-mesh for the density of states): 2.2 min on 16 vCPUs (Intel Xeon).", "Together these used 5.8 vCPU-hours."]}}